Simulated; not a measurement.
{"formula": "C8H10O8", "space_group": "P2_1/c", "property": "refractive index and optical absorption", "method": {"name": "r²SCAN+rVV10 by independent particles, moved to HSE06's gap, without excitons, local fields, phonons or spin–orbit coupling", "program": "dft", "known_error": "In our tests on three crystals of molecules or rare-gas atoms the refractive index was 6 to 9% too high, partly because their relaxed cells are denser than the measured ones."}, "notes": ["Local fields, which are strong in a molecule or a molecular ion, would lower the index most along its bonds, and can halve the birefringence, though they hardly changed a carbonate's.", "The onsets rest on HSE06's gap, which is too narrow in such crystals, and leave out excitons, which lower a real edge and so take back much of that error, or reverse it. In our two tests, that gap lay 0.3 and 0.4 eV above the measured edge of absorption.", "Coordinates of k are in the reciprocal axes of the conventional cell.", "The remaining notes are on the crystal's structure and ground state.", "In a crystal of molecules, the gap in r²SCAN+rVV10 was typically 35 to 45% narrower than by G₀W₀ in our tests."], "caution": "Some of these results are doubtful; see the notes after them.", "structure": {"cell": {"a": 5.125, "b": 17.166, "c": 5.217, "beta": 105.05}, "sites": [["C", "4e", -0.0019, 0.0773, 0.4128], ["C", "4e", 0.148, 0.5558, 0.9033], ["C", "4e", 0.1439, 0.0213, 0.3179], ["C", "4e", 0.3057, 0.6148, 0.8042], ["H", "4e", 0.1079, 0.683, 0.08], ["H", "4e", 0.2575, 0.0371, 0.1773], ["H", "4e", 0.2082, 0.1892, 0.1313], ["H", "4e", 0.4351, 0.2435, 0.0771], ["H", "4e", 0.5399, 0.636, 0.5778], ["O", "4e", 0.0021, 0.1514, 0.3275], ["O", "4e", 0.3087, 0.6841, 0.8765], ["O", "4e", 0.3133, 0.2005, 0.0041], ["O", "4e", 0.4398, 0.5899, 0.6406]], "relaxed_in": "r²SCAN+rVV10", "starting_structure": "a measured one from the Crystallography Open Database"}, "values": {"refractive_index_at_long_wavelengths": 1.77, "electronic_permittivity": 3.12, "refractive_index_at_589_nm": 1.85, "refractive_index_at_589_nm_by_polarisation": {"at 52° from a": 1.48, "along b": 1.95, "at 37° from c": 2.07}, "birefringence_at_long_wavelengths": 0.449, "birefringence_at_589_nm": 0.589, "abbe_number": 8.4, "onset_of_direct_absorption_at_1_per_μm_eV": 3.05, "onset_above_band_gap_eV": 0.08, "onset_of_direct_absorption_at_10_per_μm_eV": 3.05, "direct_absorption_at_589_nm_per_μm": 0, "efficiency_of_an_ideal_solar_cell_0.5_μm_thick_by_direct_absorption_percent": 3.2}, "ground_state": {"method": "r²SCAN+rVV10", "program": "dft", "energy_above_hull_meV_per_atom": 106, "magnetic_order": "none"}, "notes_on_the_results": {"notes": ["Every transition is moved up by 0.77 eV, which makes the least direct gap 3.05 eV, as in HSE06. The band gap in HSE06 is 2.98 eV, and without phonons nothing is absorbed between the two.", "The transition across r²SCAN+rVV10's least direct gap, at a point near k = (0, 0.08, 0.37), is weak: its Kane energy 2|p|²/m is 0.43 eV, as a mean over polarisations. Several states lie at each end, and the Kane energy is summed over those at one end. The first transition at that point whose mean Kane energy is 1 eV or more lies 1.73 eV higher. But absorption is strong just above that gap, so the transition across the least direct gap doesn't describe the edge.", "Some polarisation reaches 1 per μm at 3.05 eV, but from 3.67 to 4.66 eV none does, and only at 5.02 eV do they all. The first polarisation lies at 35° from a and the last at 40° from c, 80° apart. In between, the strongest absorption falls back to 0.00 per μm, at 3.74 eV.", "Up to 10 eV, the mean ε₂, smoothed by 0.1 eV, has peaks of 2.4 at 3.2 eV, 4.5 at 4.9 eV, 1.5 at 5.8 eV and 2.0 at 7.4 eV.", "Sunlight (AM1.5G) offers 2.0 mA/cm² above the band gap of 2.98 eV, of which a film 500 nm thick on a mirror, with no reflection at its front, absorbs 1.3 by direct transitions. With only the radiative loss of a perfect absorber with that gap, a film's efficiency would be 3.2%.", "A weaker band lies below the main absorption, and the onset at 1 per μm may be either's.", "The remaining notes are on the crystal's structure and ground state.", "Its volume ends 9% smaller than in the measured structure from which it began. The calculation leaves out thermal and zero-point expansion."]}, "run_times": {"this_property": ["HSE06 single point with band energies (52 atoms, 24 k-points, bands at 6 k-points): 45 s on 32 vCPUs (Intel Xeon).", "r²SCAN+rVV10 single point with independent-particle optics (52 atoms, 40 k-points, 20-point k-mesh for the optics, 205 bands, k·p interpolation between the k-points): 2.0 min on 16 vCPUs (Intel Xeon).", "r²SCAN+rVV10 single point with independent-particle optics (52 atoms, 40 k-points, 1 k-point for the optics, 66 empty bands): 33 s on 16 vCPUs (Intel Xeon).", "Together these used 66 vCPU-minutes."]}}